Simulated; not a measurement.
{"formula": "InI", "space_group": "Cmcm", "property": "an insulator's gap by self-consistent GW, with excitons in the screening", "method": {"name": "QSGW with the vertex, starting from the crystal as relaxed in r²SCAN+rVV10", "program": "VASP 6.6.1; our DFT code", "as_run": ["QSGW with the vertex, by VASP on top of our DFT code's G₀W₀, on the structure that r²SCAN+rVV10 relaxed in our DFT code, without spin–orbit coupling or phonons. Starting from HSE06, the levels and orbitals are iterated in both G and the screening, first plainly and then with the attraction between electrons and holes in the screening."], "by_quantity": ["band gap, least direct gap: QSGW with the vertex"], "in_general": "Quasiparticle self-consistent GW, with a vertex that adds the attraction between electrons and holes to its screening, and so removes most of plain QSGW's excess. A like method missed measured gaps by 0.3 eV on average over 101 crystals (Großmann and colleagues, 2025). Spin–orbit coupling and phonons, which both narrow gaps, are left out. Our DFT code calculates the first step and VASP the further cycles. Our own scripts extrapolate the first step in plane waves and k-points, add the cycles' change, corrected for their coarse mesh, and interpolate onto denser bands.", "caveats": ["The vertex's step is from 15 k-points, with 20 filled bands and 33 empty ones. The numerical error is about ±0.13 eV, its largest part from the vertex's bands and cycles."]}, "notes": ["QSGW with the vertex, by VASP on top of our DFT code's G₀W₀, on the structure that r²SCAN+rVV10 relaxed in our DFT code, without spin–orbit coupling or phonons. Starting from HSE06, the levels and orbitals are iterated in both G and the screening, first plainly and then with the attraction between electrons and holes in the screening.", "The attraction between electrons and holes makes the electrons screen more strongly, and that is what narrows the gap.", "Spin–orbit coupling on I and In can narrow the gap by tenths of an eV or more where their p or d states form a band edge, above all a degenerate one."], "structure": {"cell": {"a": 4.831, "b": 12.653, "c": 4.711}, "sites": [["In", "4c", 0, 0.0995, 0.25], ["I", "4c", 0, 0.353, 0.25]], "relaxed_in": "r²SCAN+rVV10", "starting_structure": "a measured one from the Crystallography Open Database"}, "values": {"band_gap_by_QSGW_with_the_vertex_in_eV": 2.01, "least_direct_gap_by_QSGW_with_the_vertex_in_eV": 2.17}, "notes_on_the_results": {"notes": ["Band gap by QSGW with the vertex: 2.01 eV, indirect, from a point near k = (0.42, 1, 0) to a point near k = (0, 1, 0.32). The least direct gap is 2.17 eV, at a point near k = (0, 1, 0.31). Here k is in the reciprocal axes of the conventional cell.", "Between the two edge states HSE06 gives a gap of 1.42 eV, one step of GW from it gives 1.95, QSGW gives 2.19 and QSGW with the vertex gives 2.01."], "on_the_method": {"uncertainty_of_the_calculation": {"band gap": "0.13 eV"}}}, "run_times": {"this_calculation": ["Our DFT code, G₀W₀@HSE06 quasiparticle energies with their ground state (4 atoms, 75 k-points, 357 bands, 100 eV screening cutoff): 7.3 min on 16 vCPUs (Intel Xeon).", "Our DFT code, G₀W₀@HSE06 quasiparticle energies with their ground state (4 atoms, 162 k-points, 357 bands, 100 eV screening cutoff): 21 min on 60 vCPUs (AMD EPYC).", "Our DFT code, G₀W₀@r²SCAN quasiparticle energies with their ground state, 4 runs (4 atoms, 2×2×2 k-mesh): from 16 s (357 bands, 100 eV screening cutoff) to 6.4 min (1,409 bands, 260 eV screening cutoff) on 4 vCPUs, summing to 10 min.", "Our DFT code, r²SCAN+rVV10 single point with band energies, 2 runs (4 atoms, 75 k-points): 3 s (bands at 2 k-points) and 6 s (bands at 52 k-points) on 4 vCPUs."]}}